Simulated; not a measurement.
{"formula": "MnN", "space_group": "Pmmn", "property": "electric field gradients and quadrupole couplings", "method": {"name": "r²SCAN", "program": "dft", "known_error": "In our tests on 74 crystals, none a known magnet or with a U, 83 quadrupole couplings lay typically 10% from the measured ones, but small ones can be far off, and in four salts with nearly degenerate d orbitals Fe's Mössbauer splittings were mostly 1.6 to 3 times too large."}, "notes": ["The gradients are for atoms at rest. Vzz is the tensor's principal value of largest size. A coupling is the size of eQVzz/h, for the isotope's tabulated quadrupole moment Q (Stone, IAEA, INDC(NDS)-0833, 2021). A site's number counts its element's sites in the structure's order.", "The gradients are those of the magnetic state, whose order, uneven filling of the orbitals or slight distortion can give a site a gradient or an asymmetry that the structure's symmetry forbids. Where it makes a site's atoms differ, the largest is given. An NQR line leaves out the hyperfine field of that order, which would split it.", "The remaining notes are on the crystal's structure and ground state.", "r²SCAN can give a metal moments that are too large, or that the real one lacks, and can choose the wrong order.", "r²SCAN's large moments on Mn made several metals' volumes over 5% too large in our tests."], "caution": "Some of these results are doubtful; see the notes after them.", "structure": {"origin_choice": 2, "cell": {"a": 3.477, "b": 9.763, "c": 4.124}, "sites": [["Mn", "2a", 0.25, 0.25, 0.0559], ["Mn", "4e", 0.25, 0.6, 0.4684], ["N", "2b", 0.25, 0.75, 0.1924], ["N", "4e", 0.25, 0.0878, 0.3491]], "relaxed_in": "r²SCAN", "starting_structure": "a calculated one from the Alexandria database"}, "values": {"sites": {"Mn1": {"Vzz_1e21_V_per_m2": -2.38, "asymmetry": 0.51, "Vzz_axis": "along a", "isotope": "55Mn", "quadrupole_coupling_size_MHz": 19.0, "highest_NQR_line_MHz": 5.45}, "Mn2": {"Vzz_1e21_V_per_m2": 5.99, "asymmetry": 0.53, "Vzz_axis": "at 62° to its shortest bond (to N)", "isotope": "55Mn", "quadrupole_coupling_size_MHz": 47.8, "highest_NQR_line_MHz": 13.7}, "N1": {"Vzz_1e21_V_per_m2": -1.66, "asymmetry": 0.22, "isotope": "14N", "quadrupole_coupling_size_MHz": 0.819, "highest_NQR_line_MHz": 0.66}, "N2": {"Vzz_1e21_V_per_m2": 0.39, "asymmetry": 0.69, "isotope": "14N", "quadrupole_coupling_size_MHz": 0.195, "highest_NQR_line_MHz": 0.18}}}, "ground_state": {"method": "r²SCAN", "program": "dft", "energy_above_hull_meV_per_atom": 174, "magnetic_order": "antiferromagnetic"}, "notes_on_the_results": {"notes": ["By Löwdin's projections, Mn1's d orbitals hold 5.37 electrons, and dxy + dx²−y² − (dxz + dyz)/2 − dz² is −0.05, with z along the axis of Vzz; Mn2's d orbitals hold 5.42 electrons, and dxy + dx²−y² − (dxz + dyz)/2 − dz² is −0.12, with z along the axis of Vzz. These counts move charge from anions to cations, so they compare only between sites with like neighbours, and to about 0.03 electron. A positive imbalance makes Vzz more positive, but uneven p orbitals, which aren't counted, often outweigh it.", "At N1 and N2, a coarser mesh of k-points may change the gradient by up to a quarter, or by 0.04 × 10²¹ V/m² where it is small.", "The remaining notes are on the crystal's structure and ground state.", "The crystal lies 174 meV per atom above another structure of this formula, one from the Materials Project in space group Fm-3m."]}, "run_times": {"this_property": ["r²SCAN single point with electric field gradients, 2 runs (12 atoms, spin-polarised): 63 s (648 k-points) and 3.1 min (1,320 k-points) on 16 vCPUs.", "r²SCAN single point (12 atoms, 704 k-points, spin-polarised): 70 s on 16 vCPUs (AMD EPYC).", "Together these used 85 vCPU-minutes."]}}